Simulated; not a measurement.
{"formula": "YCu2", "space_group": "Imma", "property": "relaxed structure and ground state", "method": {"name": "r²SCAN+rVV10", "program": "dft", "in_general": "The crystal is relaxed with density functional theory in a plane-wave PAW code, using r²SCAN+rVV10, with spin. That is r²SCAN, a meta-GGA functional, with the nonlocal rVV10 term for dispersion forces. DFT starts from a learned potential's guess (PET-MAD or PET-OMat) where that lies near the starting structure, and from the starting structure too where the guess goes far. A few collinear magnetic orders are tried wherever a moment survives, and the relaxation keeps the starting symmetry unless such an order lowers it. All this is at 0 K, for perfectly ordered crystals, without zero-point energy, spin–orbit coupling or a Hubbard U."}, "values": {"volume_Å3_per_atom": 17.4, "density_g_per_cm3": 6.87, "formation_energy_eV_per_atom": -0.237, "cohesive_energy_eV_per_atom": 4.44, "band_gap_eV": 0.0, "magnetic_order": "none"}, "structure": {"cell": {"a": 4.252, "b": 6.804, "c": 7.217}, "sites": [["Y", "4e", 0, 0.25, 0.0445], ["Cu", "8h", 0, 0.0538, 0.6649]], "relaxed_in": "r²SCAN+rVV10", "starting_structure": "a measured one from the Crystallography Open Database", "before_relaxation": {"space_group": "Imma", "cell": {"a": 4.308, "b": 6.891, "c": 7.303}, "sites": [["Y", "4e", 0, 0.25, 0.046], ["Cu", "8h", 0, 0.052, 0.662]]}}, "measured": ["Measured at an unlisted temperature: a = 4.308 Å, b = 6.891 Å and c = 7.303 Å (Kejriwal and Ryba, Acta Crystallographica 16, 853, 1963; COD 2310298). The relaxed volume is 3.7% smaller. In the measured cell, the relaxed fractional coordinates put every atom within 0.03 Å of its measured place."], "notes_on_the_results": {"notes": ["Relaxed YCu₂: space group Imma, 6 atoms in the primitive cell, 17.40 Å³ per atom, 6.87 g/cm³", "Neighbours: Y has 12 Cu at 2.93 to 3.09 Å and 4 Y (2 at 3.46 and 2 at 3.65 Å). Cu has 4 Cu (2 at 2.46, 1 at 2.49 and 1 at 2.67 Å) and 6 Y at 2.93 to 3.09 Å.", "Formation energy: −0.237 eV per atom, from hcp Y (space group P6_3/mmc, ferromagnetic in r²SCAN+rVV10, unlike the real metal; the moments lower it by about 40 meV per atom) and fcc Cu (space group Fm-3m).", "Cohesive energy: 4.44 eV per atom, from free atoms. The elements' own are Y 4.34, Cu 4.13. The calculated values leave out spin–orbit coupling.", "Magnetism: no moments. No lower state came from starting with parallel or opposed spins.", "Band gap (r²SCAN+rVV10): none, so it is a metal. The density of states at the Fermi level, averaged over about 0.1 eV, is 0.61 per eV per atom."]}, "run_times": {"this_calculation": ["r²SCAN+rVV10 single point, 8 runs (6 atoms): from 9 s (320 k-points, light settings) to 46 s (320 k-points, spin-polarised, light settings) on 4 vCPUs, summing to 3.6 min.", "r²SCAN+rVV10 single point, 4 runs (12 atoms, spin-polarised, light settings): from 27 s (160 k-points) to 49 s (180 k-points) on 16 vCPUs, summing to 2.5 min.", "r²SCAN+rVV10 relaxation, 2 runs (6 atoms): 57 s (360 k-points, 9 steps) and 62 s (864 k-points, 8 steps) on 16 vCPUs (Intel Xeon).", "r²SCAN+rVV10 single point with band energies (6 atoms, 500 k-points, bands at 317 k-points): 9 s on 16 vCPUs (AMD EPYC).", "Together these used 88 vCPU-minutes."]}}